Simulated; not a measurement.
{"formula": "AuZnGa2", "space_group": "P2_1/m", "property": "Mössbauer parameters", "of": {"nucleus": "197Au"}, "method": {"name": "r²SCAN", "program": "dft", "known_error": "Those of linear gold(I) were 11 to 38% too small, and those of square-planar gold(III) up to 1.9 mm/s off, most of all where the measured one is near zero."}, "notes": ["Spin–orbit coupling is left out, which can move the gradients at and beside Au. In our tests it moved some heavy elements' by next to nothing, and Bi's in Bi₂Se₃ by over half.", "The line was fitted to shifts from −1.47 to +2.45 mm/s, so one outside that range may be further off."], "structure": {"cell": {"a": 3.947, "b": 7.923, "c": 4.75, "beta": 110.68}, "sites": [["Au", "2e", 0.1888, 0.25, 0.4107], ["Zn", "2e", 0.8726, 0.25, 0.8339], ["Ga", "4f", 0.3586, 0.5377, 0.7266]], "relaxed_in": "r²SCAN", "starting_structure": "a calculated one from the Alexandria database"}, "values": {"sites": {"Au": {"isomer_shift_mm_per_s": null, "quadrupole_splitting_mm_per_s": 0.73, "Vzz_1e21_V_per_m2": 6.68, "asymmetry": 0.41, "Vzz_axis": "at 87° to its shortest bond (to Zn)"}}}, "ground_state": {"method": "r²SCAN", "program": "dft", "energy_above_hull_meV_per_atom": 68, "magnetic_order": "none"}, "notes_on_the_results": {"notes": ["The parameters are for atoms at rest. Velocities are for the γ ray of 77.3 keV. The splitting has the sign of eQVzz, for the ground level's tabulated quadrupole moment Q of +547 mb (Stone, IAEA, INDC(NDS)-0833, 2021).", "At Au the isomer shift comes out as +3.73 mm/s.", "By Löwdin's projections in the DFT code, Au's d orbitals hold 9.56 electrons, and dxy + dx²−y² − (dxz + dyz)/2 − dz² is +0.01, with z along the axis of Vzz. These counts move charge from anions to cations, so they compare only between sites with like neighbours, and to about 0.03 electron. A positive imbalance makes Vzz more positive, but uneven p orbitals, which aren't counted, often outweigh it.", "The isomer shift is against a source in Pt, from the density at the nucleus by a straight line that is fitted to the measured shifts of 12 sites. It misses those by nearly a fifth of their range, so the shift isn't given as a value."]}, "run_times": {"this_property": ["r²SCAN single point with electric field gradients (8 atoms, 2,856 k-points): 59 s on 16 vCPUs (Intel Xeon).", "r²SCAN single point with electric field gradients on a coarser k-mesh as a check (8 atoms, 1,404 k-points): 1.8 min on 4 vCPUs (Intel Xeon).", "r²SCAN single point (8 atoms, 660 k-points): 16 s on 16 vCPUs (AMD EPYC).", "Together these used 27 vCPU-minutes."]}}